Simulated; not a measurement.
{"formula": "Ca2Ru2Al", "space_group": "Immm", "property": "Bader charges", "method": {"name": "r²SCAN, with Bader's analysis of the density", "program": "our DFT code", "known_error": "In our tests on over 100 crystals, our DFT code's and VASP's mean charges of an element differed by 0.01 e in the median, and by about 0.3 e at most, in perchlorates, where our DFT code's match a calculation with all the electrons."}, "notes": ["A Bader charge is not an oxidation state: in a salt it's usually smaller, and in an alloy it also counts how the atoms share the space.", "Our own script averages the atoms' charges, and gives any maximum of the density on a bond between two like atoms of a non-metal or metalloid to those atoms.", "Electrons between the atoms, as in an electride, count as an atom's unless the density has a maximum there."], "values": {"mean_charges_e": {"Ca": 1.31, "Ru": -1.87, "Al": 1.12}, "mean_basin_volumes_Å3": {"Ca": 14.4, "Ru": 30.9, "Al": 13.8}}, "structure": {"cell": {"a": 4.305, "b": 5.116, "c": 9.482}, "sites": [["Ca", "4i", 0, 0, 0.3009], ["Ru", "4g", 0, 0.2664, 0], ["Al", "2b", 0, 0.5, 0.5]], "relaxed_in": "r²SCAN", "starting_structure": "a calculated one from the Alexandria database"}, "ground_state": {"method": "r²SCAN", "program": "our DFT code", "energy_above_hull_meV_per_atom": 89, "magnetic_order": "none"}, "run_times": {"this_property": ["Our DFT code, r²SCAN single point with Bader charges (5 atoms, 864 k-points): 23 s on 4 vCPUs (AMD EPYC)."]}}